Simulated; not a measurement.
{"formula": "CuAuZn2", "space_group": "Fm-3m", "property": "relaxed structure and formation energy", "method": {"name": "r²SCAN", "program": "our DFT code", "known_error": "On alloys and other crystals with few anions or none in our tests, it missed measured formation enthalpies by 0.05 eV per atom and volumes by 1.5% on average. Its competing phases and elements may have used one too. Put on one zero, their energies agreed within 0.13 meV per atom in nine of ten, but about one magnetic run in fifty ended in another state."}, "notes": ["A learned potential took the relaxation's first steps, and DFT finished it. No distortion of lower symmetry was looked for, except any that an order of spins or orbitals brings, so the crystal may be unstable against one.", "The values with spin–orbit coupling rest on a further run, with no atom moved. All the others leave it out. In our tests on six compounds, our DFT code and VASP differed by 0.01 eV per atom on average in the coupling's effect on the formation energy.", "The hull is built from a list of measured and predicted phases of these elements, in the same method. Most of those were relaxed by a learned potential and then loosely by DFT, which in a few left the potential's cell as it was.", "In our tests the cohesive energies of 22 transition metals missed by 0.4 eV per atom on average, and a compound carries its elements' errors in proportion.", "The states at the Fermi level are averaged over about 0.1 eV.", "The formation energy is relative to fcc Cu, fcc Au and hcp Zn.", "A real form can lie above another if it is made at high pressure or temperature. DFT can also misrank two forms, as r²SCAN puts rutile above anatase, and hcp Co above bcc."], "structure": {"cell": {"a": 6.094}, "sites": [["Cu", "4a", 0, 0, 0], ["Au", "4b", 0.5, 0.5, 0.5], ["Zn", "8c", 0.25, 0.25, 0.25]], "relaxed_in": "r²SCAN", "before_relaxation": {"source": "a measured one from the Crystallography Open Database", "space_group": "Fm-3m", "cell": {"a": 6.127}, "sites": [["Cu", "4a", 0, 0, 0], ["Au", "4b", 0.5, 0.5, 0.5], ["Zn", "8c", 0.25, 0.25, 0.25]]}}, "values": {"formation_energy_eV_per_atom": -0.157, "energy_above_hull_meV_per_atom": 15, "cohesive_energy_eV_per_atom": 2.72, "band_gap_eV": 0.0, "states_at_fermi_level_per_eV_per_atom": 0.23, "unenhanced_sommerfeld_coefficient_mJ_per_K2_per_mol_of_atoms": 0.55, "density_g_per_cm3": 11.49, "volume_Å3_per_atom": 14.14, "magnetic_order": "none", "formation_energy_with_spin_orbit_eV_per_atom": -0.169, "band_gap_with_spin_orbit_eV": 0.0, "states_at_fermi_level_with_spin_orbit_per_eV_per_atom": 0.24, "dimensions_of_bonding": 3, "is_polar": false, "nearest_neighbours_Å": {"Au–Zn": 2.64, "Cu–Zn": 2.64}, "neighbours": {"Cu": "8 Zn at 2.64 Å and 6 Au at 3.05 Å", "Au": "8 Zn at 2.64 Å and 6 Cu at 3.05 Å", "Zn": "4 Au at 2.64 Å, 4 Cu at 2.64 Å and 6 Zn at 3.05 Å"}, "lowest_mixture_of_other_formulas": [{"formula": "AuZn", "space_group": "P2_13", "share_of_atoms": 0.5, "formation_energy_eV_per_atom": -0.232, "structure_is_by_analogy": true}, {"formula": "Cu5Zn8", "space_group": "I-43m", "share_of_atoms": 0.342, "formation_energy_eV_per_atom": -0.126, "structure_is_from": "the Materials Project"}, {"formula": "Cu3Zn", "space_group": "I4/mmm", "share_of_atoms": 0.158, "formation_energy_eV_per_atom": -0.076, "structure_is_by_analogy": true}], "energy_above_that_mixture_meV_per_atom": 14}, "measured": ["Measured at an unlisted temperature: a = 6.127 Å (Muldawer, Journal of Applied Physics, 1966; COD 1510118). The relaxed volume is 1.6% smaller.", "Measured: volume 14.38 Å³/atom (diffraction).", "Measured: volume 14.26 Å³/atom (diffraction)."], "notes_on_the_results": {"notes": ["The crystal lies 15 meV per atom above another structure of this formula, one from Alexandria in space group I-4m2. That structure has a formation energy of −0.172 eV per atom and 14.1 Å³ per atom, and is listed with 4 atoms in its primitive cell. On its own mesh of k-points, that structure's gap is zero in r²SCAN.", "The AuZn in the mixture lies 10 meV per atom below a measured form, which is in space group Pm-3m (COD 1510322).", "The relaxed crystal is itself among the listed phases, one from the Materials Project, and the Materials Project or the COD lists a sample in its space group.", "No lower state came from starting with parallel spins."]}, "run_times": {"relaxation_and_ground_state": ["Our DFT code, r²SCAN single point, 4 runs (4 atoms): from 3 s (8×8×8 k-mesh, light settings) to 5 s (8×8×8 k-mesh, spin-polarised, light settings) on 4 vCPUs (Intel Xeon 6975P-C), summing to 16 s.", "Our DFT code, r²SCAN relaxation, 2 runs (4 atoms): 6 s (9×9×9 k-mesh, 4 steps) and 20 s (16×16×16 k-mesh, 5 steps) on 4 vCPUs (Intel Xeon).", "Our DFT code, r²SCAN single point with band energies (4 atoms, 9×9×9 k-mesh, bands at 132 k-points): 10 s on 4 vCPUs (Intel Xeon Platinum 8259CL).", "Our DFT code, r²SCAN single point with density of states (4 atoms, 13×13×13 k-mesh): 9 s on 4 vCPUs (Intel Xeon Platinum 8488C).", "Our DFT code, r²SCAN+SOC single point with density of states (4 atoms, 13×13×13 k-mesh): 20 s on 4 vCPUs (Intel Xeon 6975P-C).", "Together these used 5.4 vCPU-minutes."]}}